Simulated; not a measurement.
{"material": "amorphous Al₄₄Si₃₂Sc₂₄ oxide", "family": "silicate, aluminate and oxynitride glasses", "design": {"Al": 44, "Mg": 0, "Sr": 0, "La": 0, "Y": 0, "Sc": 24, "Ta": 0, "Ti": 0, "nitrogen": 0}, "nominal_atomic_percent": {"Al": 16.54, "Si": 12.03, "Sc": 9.02, "O": 62.41}, "method": "A learned potential (a NEP fitted to r²SCAN) cooled 16 melts of about 399 atoms from 3568 K at 7 K/ps in LAMMPS. Anions were kept from pairing in the melts, and any percentage of N in the name is of the anions. The densities and neighbours are the potential's, at 300 K, over the 16 that stayed amorphous. The mean coordination counts the anions around a cation, which lie within 2.4 Å of Al, 2.75 Å of Sc and 2.1 Å of Si. The neighbours are counted in the same way. The rest are means over small cells, which the potential quenched faster. r²SCAN in the DFT code relaxed the atoms without spin, in a cell whose volume the potential had set, and HSE06 was run on the result. A gap lies between a cell's highest filled and lowest empty levels at Γ, so tail and defect states count. The formation energy is from the elements' crystals and O₂ and N₂ molecules, with no correction. The quench is many orders of magnitude faster than any real melt's, and the glass has no hydrogen or pores, so a deposited film may be denser or lighter. This composition may crystallise or unmix when it is really melted.", "check_against_measurements": {"summary": "This method's density was compared with 56 measurements on bulk silicate, aluminate and oxynitride glasses, of which 23 were new after the potential's last refit. It was 4% low on average and 11% low at worst, in the only glass with Ta, and a change between two glasses was off by 3.7% (root mean square). Only one glass had Ti, and every one with nitrogen also had Mg, Sr, Sc, Y or La. The number density is the same quantity over the known mean mass, so it has the same errors. No deposited film was compared, and nor was any gap, formation energy or coordination number.", "properties": {"density": {"bar": "met", "least_change_taken_as_resolved": "8%"}, "number density": {"bar": "met", "least_change_taken_as_resolved": "8%"}}}, "density_g_per_cm3": {"mean": 2.863, "standard_error": 0.011}, "atoms_per_nm3": {"mean": 78.782, "standard_error": 0.316}, "mean_coordination": {"mean": 4.58, "standard_error": 0.013}, "formation_energy_ev_per_atom": {"mean": -3.174, "standard_error": 0.003}, "r2scan_gap_ev": {"mean": 4.24, "standard_error": 0.099}, "hse06_gap_ev": {"mean": 5.594, "standard_error": 0.12}, "each_glass_density_g_per_cm3": [2.812, 2.82, 2.844, 2.894, 2.832, 2.858, 2.804, 2.794, 2.895, 2.83, 2.88, 2.893, 2.958, 2.892, 2.877, 2.92], "neighbours": {"Al": {"O": {"number": 4.333, "distance_angstrom": 1.811}}, "Sc": {"O": {"number": 5.792, "distance_angstrom": 2.171}}, "Si": {"O": {"number": 4.009, "distance_angstrom": 1.634}}}, "small_cells": {"asked": 6, "relaxed": 6, "with_hse06": 6, "whose_relaxation_ended_early": 0, "with_crystalline_order": 0}, "run_times": ["a learned potential's quench at 7 K/ps in LAMMPS, 4 melts to a run, 4 runs (399 atoms): 4,162 to 4,212 s each on 4 vCPUs (AMD EPYC).", "a learned potential's quench of 6 small cells in LAMMPS (80 atoms): 238 s on 4 vCPUs (AMD EPYC).", "r²SCAN relaxation, 6 runs (77 to 80 atoms): 22 to 66 s each on 16 vCPUs (AMD EPYC, Intel Xeon).", "r²SCAN single point, 6 runs (77 to 80 atoms): 7 to 12 s each on 16 vCPUs (AMD EPYC, Intel Xeon).", "HSE06 single point, 6 runs (77 to 80 atoms): 12 to 17 s each on 16 vCPUs (AMD EPYC)."]}